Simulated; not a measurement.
{"film": "Ru", "face": "Ru(0001)", "precursor": "Ru(Me-amd)2(CO)2", "co_reactants": ["SiH(CH3)3"], "abbreviations": {"HMe-amd": "N,N'-dimethylacetamidine, C4H10N2", "Me-amd": "N,N'-dimethylacetamidinate, C4H9N2"}, "about": "A calculated cycle of thermal atomic layer deposition (ALD), in growth on one face of the film itself, so it says nothing of nucleation on another material. Its values are calculated, and use a measurement only where they say so. The precursor and the process may never have been tried, and volatility wasn't calculated. * marks an adsorbed species, (g) a gas and (s) a solid. Formulas show which atoms are joined, and no multiple bonds.", "caveat": "In rev-vdW-DF2's tests of this slab with Cl, CO and an adatom, a finer k-mesh than the energies' moved an energy of adsorption by up to 0.01 eV (0.5%), a wider cell (where the site was the same) by 0.01 eV (0.6%), and more held layers by 0.07 eV (3.3%), where the percentages are of those energies' mean size.", "series": ["Thermal ALD on Ru(0001) with SiH(CH3)3, in which the metal's precursor changes", "Thermal ALD on Ru(0001) from Ru(Me-amd)2(CO)2, in which the co-reactant changes", "Thermal ALD from Ru(Me-amd)2(CO)2 and SiH(CH3)3, in which the film or its face changes"], "conditions": "Ru(Me-amd)2(CO)2 at 10 Pa for 2 s, then SiH(CH3)3 at 100 Pa for 10 s, each followed by 5 s in vacuum.", "method": {"slab": "The slab was cut from the crystal at rev-vdW-DF2's lattice (a = 2.711, c = 4.276 Å), and is 6.4 Å thick, with its lowest 50% of atoms held.", "dft": "Plane-wave PAW DFT in our DFT code. Each adsorbed fragment and each step was calculated alone on a slab about 11 to 14 Å wide. Learned potentials proposed poses and paths, and rev-vdW-DF2 gave the structures and the adsorbates' harmonic vibrations. r²SCAN+rVV10, optB88-vdW and RPBE are single points on those. optB88-vdW is close kin to rev-vdW-DF2, so their agreement shows little. RPBE has no dispersion, and can leave a molecule unbound on those structures, which acts as a false barrier to its landing, so its kinetics means little for bulky precursors.", "network": "The steps were listed by rule: the loss of each ligand, the scissions of small fragments, chosen transfers of H and of ligands, and the ways to volatile products. A step outside that list may be faster. A metal complex or silane that any of our cycles doses is taken only in the pose in which it lands, even where a step makes it on the face. Some have a form that is lower by 0.2 to about 2 eV, so such a step can be far too slow. A larger ligand breaks down only by the one or two routes that a rough search with the learned potential PET-MAD found easiest, and takes H in one order. That choice matters: for one Ru precursor, adding other cycles' carbon fragments cut the growth 7 to 600 times, and the precursor's own deposition thousands of times.", "rates": "Harmonic transition-state theory, on the adsorbates' own modes less a saddle's lowest, with those under 50 cm⁻¹ raised to that, and ideal gases with their full entropy. There's no tunnelling, and equivalent paths count once. Diffusion and a molecule's landing in its adsorbed state are assumed to have no barrier. An atom joins or leaves a solid, with no barrier, as a bare adatom. On a flat face a lone one usually lies well above the solid, so the last ligand may leave more easily at a real step or island. A metal atom can also do so with one of the face's O, as at a kink, and in a further run with one halogen. Either can give etching, which may or may not be real. Where DFT's layers of a compound film's own elements, or of Al or Zn, gather into islands, atoms also pass straight between those and the solids, which can speed etching as well as growth, though a step's values are a lone adatom's. Other atoms first have to leave theirs.", "simulation": "Our own mean-field rate equations, with 15 sites a nm² and nothing fitted to measurements, ran from the clean face for up to 100 cycles. Residues can go on building up for thousands, so even a growth that isn't marked as still changing may later fall, or stop. By-products never return, one with a metal, Si or B but no C or H leaves no faster than its vapour pressure in that functional allows (where it isn't also a reactant, and the calculated solids and 100 Pa of O2 can make it up; RPBE's is often many powers of ten above the others', and can give false etching), and the face keeps its structure. In a cycle, residues stay on top and block the face, and a solid that their chemical potentials favour is only noted. The precursor was also run by itself, on the steps that all its cycles on this face share, and once more with its metal's carbides, nitrides, oxides and phosphides free to grow and one atomic layer of the film within reach. Any carbon of its own can also become graphite, with no barrier, in a third such run, and in no other. In those three its own O, and its N except on a nitride, are crowded as its other fragments are. No other solid has a surface of its own, so the model can miss the growth of an oxide that ends a real window. The cycles ended sooner only where they repeated exactly, or were very slow to integrate. Any others are marked as still changing if their deposit varied by over 5% plus 0.005 atoms a nm² in the last 30, unless they swing. A swing's mean can depend on the time steps. Si or B that nothing takes up stays adsorbed, so its dose limits itself by assumption. Bare foreign adatoms that are under 1e-20 a site name no solid, unless the face also holds islands of them, or bare carbon chains.", "crowding": "A fragment's binding weakens as in DFT's layers of it, or of one with the same two or more atoms other than H, and steeply beyond the densest, which a small cell can make too sharp for a large ligand. Any other, and NH3, is raised by the layer's spreading pressure times its van der Waals footprint, and if it's volatile by at most its binding. Any attraction in DFT's layers is left out, unless single atoms gather into islands. A gas with a calculated vapour pressure counts as volatile above 1e-4 Pa, a sharp switch that can itself start or stop the growth. Only this cycle's own layers lend their curves, so another cycle on this face may crowd the same fragment differently. A molecule that may lie on top of the layer takes almost no room, so one that evaporates slowly can pile up past a layer. A metal complex's saddle is raised as its reactants are, and any other by the mean of its two sides. There are no hydrogen bonds between unlike species, so NH3 and H2O are hindered too much. In 5678 of our rev-vdW-DF2 calculations of a fragment or a saddle in a layer of another, made after this rule was chosen, the mean rise was 0.52 eV, and 0.80 eV by this rule, whose mean error was 0.50 eV (77% of the rises' mean size). 40% of those layers were of O, CO, Cl or F, and 75% on pure metals. A full layer can jam, since a step's products need their whole size in it, which can give a false lack of growth. Growth can be very sensitive to those sizes: making one residue 7% smaller cut one cycle's a hundredfold, and giving fragments that differ only in H their own sizes, in place of one, moved some onsets by over 200 K, in several functionals alike. The model also assumes that H crowds only H, that bare metal atoms crowd only each other, that a co-reactant's own O, N, halogen, Si, B, Al or Zn species crowd only each other (but for O beside a halide or oxide precursor), and that all the rest crowd each other. In DFT's layers those groups do crowd each other. The assumption stands in for a real layer's defects and for reactions on top of it, so the groups' amounts can add up to more than a real face holds. One further run has a single group. Where a layer was calculated in two cells, and its lone fragment binds more strongly in the wider one than in the narrower, that gain counts as part of the crowding here, also for the fragments that take its curve, and so isn't in the printed steps."}, "checks_against_measurements": ["This model missed our pass mark against published processes (70% of each outcome right, and temperatures within 50 K, better than guessing their median and 75% in order). So did an earlier version, whose cases guided its changes. It ran at its own doses, on flat faces, and is fitted to no case, but wasn't built blind to any. Growth counted, self-limited or not, at any temperature that the paper tried, unless one foreign solid stayed favoured. The figures are rev-vdW-DF2's. Its new cases are too few for a pass. Of 6 processes that grew the metal, it grew it in 3, but all of those are just old cases with one more dose. In 6 that grew an oxide or a nitride, it grew no metal, but nothing else either. For 7 precursors, its temperatures of decomposition were a mean 219 K from the published ones (42% of the absolute temperature; +162 K with its sign), or 120 K (23%; +40 K) if their carbon can become graphite, against 85 K for guessing their median. Many of the published ones are only upper bounds, and one is disputed. On the old cases, which are no test of the changes, it grew the metal in 19 of the 24 that did (RPBE in 4, and rev-vdW-DF2 in 2 if every adsorbate crowds every other), and wrongly in 3 of the 11 that didn't. It was off by 78 K (16%; +58 K) in 18 lowest reported temperatures of growth, against 47 K for guessing, and by 267 K (50%; +255 K) in 8 of decomposition, or 126 K (24%; +37 K) with graphite, against 86 K. Temperatures outside 50 to 650 °C count as those ends, and without graphite 9 of the 15 precursors didn't decompose below 650 °C. Most of the processes that grew the metal burn the ligands of Ru, Rh or Ir, and none confirms the model's growth from a chloride, or of a silicide or an aluminide.", "Against the tabulated enthalpies of 26 whole reactions of 12 precursors (halides, carbonyls and RuO₄), for each molecule of precursor, the mean absolute error was 1.57 eV (47% of the mean size) in rev-vdW-DF2, 1.59 (47%) in r²SCAN+rVV10, 1.94 (57%) in optB88-vdW and 1.76 (52%) in RPBE. Every one was too far uphill in every method, so the methods' spread doesn't show this error. VASP repeated three of them in all but RPBE, and was a further 0.05 to 0.36 eV uphill (2% to 13% of the error). In rev-vdW-DF2, 93 differences between them of over 0.3 eV (5.1 on average) were 15% off, and 95% had the right sign. So rev-vdW-DF2 missed our pass mark (0.5 eV and 15%). For 3 that burn two precursors' ligands, the mean absolute error was 5.53 eV (8.9% of the mean size) in rev-vdW-DF2, 4.46 (7.1%) in r²SCAN+rVV10, 5.67 (9.1%) in optB88-vdW and 4.88 (7.8%) in RPBE. So rev-vdW-DF2 missed our pass mark (the same).", "Against 15 barriers of small molecules on Ru, Rh, Ir and NiAl, derived from measurements (three are those of functionals that match molecular beams, one of them RPBE), the mean absolute error was 0.41 eV (46% of the mean size) in rev-vdW-DF2, 0.50 (55%) in r²SCAN+rVV10, 0.35 (39%) in optB88-vdW and 0.16 (18%) in RPBE. On average rev-vdW-DF2 put the 7 from the gas 0.56 eV (77%) too low, the 5 splittings on the surface 0.29 eV (31%) too low and the 3 recombinations 0.28 eV (22%) too high. In rev-vdW-DF2, 29 differences between them of over 0.2 eV (0.87 on average) were 58% off, and 86% had the right sign. So rev-vdW-DF2 missed our pass mark (0.2 eV and 25%, with differences under 50% off and 85% right in sign). RPBE met it. Trends between faces are barely tested. No measured case had a halogen, a precursor or a large ligand, or was on Mo or a silicide.", "Against 9 binding energies of H, O and small molecules on Ru, Rh and Ir, derived from measurements, the mean absolute error was 0.33 eV (29% of the mean size) in rev-vdW-DF2, 0.49 (43%) in r²SCAN+rVV10, 0.33 (29%) in optB88-vdW and 0.29 (25%) in RPBE. In rev-vdW-DF2, all of them were too strong. RPBE's error is mostly that of NH₃ and two alkanes, which it binds too weakly or not at all. In rev-vdW-DF2, 7 differences between them of over 0.2 eV (0.61 on average) were 25% off, and 100% had the right sign. So rev-vdW-DF2 missed our pass mark (0.2 eV and 25%, with differences under 50% off and 85% right in sign). Trends between faces are barely tested. No measured case had a halogen, a precursor or a large ligand, or was on Mo or a compound."], "this_network": {"fragments": 104, "steps": {"with a saddle": 154, "with no saddle on their lowest proposed path": 4, "with an estimated top": 5, "dropped, since a fragment of theirs falls apart by itself": 3}, "layers": 20}, "how_steps_are_given": "Each functional's list is the reaction energy and the barrier (electronic, in eV), and log10 of the rate constant per second at 200, 300 and 400 °C. All are for the bare face, and count from reactants that lie apart, so crowding changes them. A rate is the constant times each reactant's coverage, and a landing's is for one site at its dose's pressure. The bonds and the prefactor are rev-vdW-DF2's, and the prefactor goes with the electronic barrier at 300 °C. The lists of fastest steps rank only scissions, chosen transfers and desorption, and not additions or most other reverse steps, which may be faster.", "cycle": {"simulation": "rev-vdW-DF2's at 400 °C", "outcome": "no growth of Ru, with solid C favoured", "route": "A closed route for one unit of film, which doesn't run at any useful rate. It's pieced together from the commonest steps in any of that simulation's cycles, with a preference for taking up a co-reactant and for ordinary by-products.", "net": {"reaction": "Ru(Me-amd)2(CO)2(g) + 1/2 SiH(CH3)3(g) → Ru(s) + 1/2 Si(CH3)3(N(C(CH3)(NCH3))(CH3))(g) + 2 CH3NHCHCH2(g) + 2 CO(g) + 1/2 N2(g)", "electronic energy, and free energy at 200, 300 and 400 °C with each gas at 1 bar, in eV": {"rev-vdW-DF2": [2.54, -0.11, -0.63, -1.14], "r²SCAN+rVV10": [2.75, 0.1, -0.42, -0.93], "optB88-vdW": [2.57, -0.08, -0.59, -1.1], "RPBE": [1.77, -0.88, -1.39, -1.9]}, "agreement": "The functionals agree on the sign at 300 °C, where they differ by up to 0.97 eV, or 128% of its mean size.", "by_other_methods": {"about": "Enthalpy at 298 K, partly from measurement. The gases and the solid's free atoms are in each method, in Gaussians, with rev-vdW-DF2's vibrations. The atoms condense by their elements' measured enthalpies of sublimation (CRC Handbook, 2000), and a compound forms from its elements in rev-vdW-DF2. It has no spin–orbit coupling, whose lowering of a heavy atom would put deposition further downhill. No rate or simulation uses it. Against the tabulated enthalpies of 12 reductions of gaseous halides and oxides by H₂, the mean absolute error was 0.46 eV (20% of the mean size) in ωB97M-V, 0.55 (23%) in ωB97M(2) and 0.35 (15%) in CCSD(T). So ωB97M-V missed our pass mark (0.5 eV and 15%). On the 26 reactions by which the slabs' methods were checked, the mean absolute error was 0.72 eV (21% of the mean size) in ωB97M-V, 0.85 (25%) in ωB97M(2) and 0.32 (9.4%) in CCSD(T). On the 3 that burn ligands, the mean absolute error was 1.68 eV (2.7% of the mean size) in ωB97M-V, 1.68 (2.7%) in ωB97M(2) and 0.32 (2.1%) in CCSD(T) (on the 1 that gave a value). No scored case had Rh or Ir.", "enthalpy_at_25_°C_eV": {"CCSD(T)": 1.48, "ωB97M-V": 0.96, "ωB97M(2)": 1.8}}}, "doses": [{"dose": "Ru(Me-amd)2(CO)2", "sum": "Ru(Me-amd)2(CO)2(g) + 1/2 CHC* → 3/4 Ru(s) + 1/4 Ru(Me-amd)2* + 2 CH3NHCHCH2(g) + 2 CO(g) + 1/2 N2(g) + 1/2 C2*", "steps": [{"step": "Ru(Me-amd)2(CO)2(g) → Ru(Me-amd)2(CO)2*", "rev-vdW-DF2": [-4.72, 0.0, 3.6, 3.6, 3.6], "r²SCAN+rVV10": [-5.53, 0.0, 3.6, 3.6, 3.6], "optB88-vdW": [-4.61, 0.0, 3.6, 3.6, 3.6], "RPBE": [-0.78, 0.0, 0.0, -1.4, -2.3]}, {"step": "Ru(Me-amd)2(CO)2* → Ru(Me-amd)2(CO)* + CO*", "times": "1/4", "rev-vdW-DF2": [-0.34, 0.25, 10.2, 10.6, 10.9], "r²SCAN+rVV10": [-0.25, 0.33, 9.3, 9.9, 10.3], "optB88-vdW": [-0.28, 0.25, 10.2, 10.6, 10.9], "RPBE": [-0.29, 0.36, 9.1, 9.7, 10.1], "bonds_at_the_saddle": "Ru–C 2.19 Å", "log10_prefactor": 12.8}, {"step": "Ru(Me-amd)2(CO)2* → Ru(Me-amd)(CO)2* + Me-amd*", "times": "3/4", "note": "Its top is the highest of several saddles.", "rev-vdW-DF2": [-0.67, 0.33, 10.3, 10.9, 11.4], "r²SCAN+rVV10": [-0.61, 0.4, 9.6, 10.3, 10.9], "optB88-vdW": [-0.58, 0.22, 11.4, 11.9, 12.2], "RPBE": [-0.78, 0.0, 13.0, 13.1, 13.1], "bonds_at_the_saddle": "Ru–N 2.71 Å", "log10_prefactor": 13.8}, {"step": "Ru(Me-amd)2(CO)* → Ru(Me-amd)2* + CO*", "times": "1/4", "rev-vdW-DF2": [-0.16, 0.38, 10.2, 11.0, 11.5], "r²SCAN+rVV10": [-0.15, 0.4, 10.0, 10.8, 11.4], "optB88-vdW": [-0.13, 0.27, 11.3, 11.9, 12.3], "RPBE": [-0.3, 0.03, 13.0, 13.1, 13.1], "bonds_at_the_saddle": "Ru–O 2.47 Å", "log10_prefactor": 14.3}, {"step": "Ru(Me-amd)(CO)2* → Ru(Me-amd)(CO)* + CO*", "times": "3/4", "rev-vdW-DF2": [0.04, 0.51, 7.8, 8.8, 9.5], "r²SCAN+rVV10": [0.01, 0.49, 8.0, 9.0, 9.6], "optB88-vdW": [-0.08, 0.45, 8.4, 9.3, 9.9], "RPBE": [-0.53, 0.31, 9.9, 10.5, 10.9], "bonds_at_the_saddle": "Ru–O 2.88 Å", "log10_prefactor": 13.2}, {"step": "Ru(Me-amd)(CO)* → Ru(CO)* + Me-amd*", "times": "3/4", "rev-vdW-DF2": [0.25, 0.49, 8.0, 8.9, 9.6], "r²SCAN+rVV10": [0.22, 0.5, 7.9, 8.8, 9.4], "optB88-vdW": [0.31, 0.5, 8.0, 8.9, 9.5], "RPBE": [0.23, 0.44, 8.6, 9.4, 9.9], "bonds_at_the_saddle": "Ru–N 3.60 Å", "log10_prefactor": 13.2}, {"step": "Me-amd* → CH3NC(CH3)NCH2* + H*", "times": "3/2", "rev-vdW-DF2": [-0.42, 0.44, 10.0, 10.6, 11.1], "r²SCAN+rVV10": [-0.42, 0.48, 9.7, 10.3, 10.8], "optB88-vdW": [-0.33, 0.54, 9.0, 9.8, 10.4], "RPBE": [-0.32, 0.51, 9.3, 10.0, 10.5], "bonds_at_the_saddle": "C–H 1.50 Å", "log10_prefactor": 14.5}, {"step": "CH3NC(CH3)NCH2* → CH3NC(CH3)NCH* + H*", "times": "3/2", "rev-vdW-DF2": [-0.17, 0.47, 9.4, 10.0, 10.5], "r²SCAN+rVV10": [-0.23, 0.43, 9.7, 10.3, 10.8], "optB88-vdW": [-0.07, 0.56, 8.4, 9.2, 9.8], "RPBE": [-0.11, 0.51, 8.9, 9.7, 10.2], "bonds_at_the_saddle": "C–H 1.53 Å", "log10_prefactor": 14.1}, {"step": "CH3NC(CH3)NCH* → CH3NC(CH3)NC* + H*", "times": "3/2", "rev-vdW-DF2": [-0.12, 0.59, 8.0, 8.8, 9.5], "r²SCAN+rVV10": [-0.23, 0.51, 8.7, 9.5, 10.0], "optB88-vdW": [-0.08, 0.63, 7.4, 8.4, 9.1], "RPBE": [-0.24, 0.55, 8.4, 9.2, 9.7], "bonds_at_the_saddle": "C–H 1.45 Å", "log10_prefactor": 14.0}, {"step": "CH3NC(CH3)NC* → CH2NC(CH3)NC* + H*", "times": "3/2", "rev-vdW-DF2": [-0.36, 0.4, 10.1, 10.6, 10.9], "r²SCAN+rVV10": [-0.37, 0.43, 9.8, 10.3, 10.7], "optB88-vdW": [-0.26, 0.5, 9.0, 9.7, 10.2], "RPBE": [-0.19, 0.55, 8.5, 9.3, 9.8], "bonds_at_the_saddle": "C–H 1.55 Å", "log10_prefactor": 14.1}, {"step": "CH2NC(CH3)NC* → CHNC(CH3)NC* + H*", "times": "3/2", "rev-vdW-DF2": [-0.36, 0.27, 11.5, 11.8, 12.0], "r²SCAN+rVV10": [-0.37, 0.27, 11.5, 11.8, 12.0], "optB88-vdW": [-0.26, 0.36, 10.5, 10.9, 11.3], "RPBE": [-0.25, 0.36, 10.5, 11.0, 11.3], "bonds_at_the_saddle": "C–H 1.59 Å", "log10_prefactor": 14.1}, {"step": "CHNC(CH3)NC* → CNC(CH3)NC* + H*", "times": "3/2", "rev-vdW-DF2": [-0.25, 0.38, 10.2, 10.7, 11.0], "r²SCAN+rVV10": [-0.33, 0.17, 12.4, 12.5, 12.6], "optB88-vdW": [-0.22, 0.47, 9.2, 9.8, 10.3], "RPBE": [-0.37, 0.57, 8.1, 8.9, 9.6], "bonds_at_the_saddle": "C–H 1.50 Å", "log10_prefactor": 14.0}, {"step": "CNC(CH3)NC* → CNC(CH2)NC* + H*", "times": "3/2", "rev-vdW-DF2": [0.04, 0.83, 4.1, 5.4, 6.3], "r²SCAN+rVV10": [-0.16, 0.68, 5.8, 6.7, 7.5], "optB88-vdW": [0.24, 1.04, 2.0, 3.6, 4.8], "RPBE": [0.69, 1.44, -2.3, 0.1, 1.8], "bonds_at_the_saddle": "C–H 1.53 Å", "log10_prefactor": 12.7}, {"step": "CNC(CH2)NC* → CH2CNC* + CN*", "times": "3/2", "rev-vdW-DF2": [0.17, 1.08, 2.7, 4.6, 6.0], "r²SCAN+rVV10": [0.11, 1.14, 2.1, 4.1, 5.6], "optB88-vdW": [0.14, 1.07, 2.8, 4.7, 6.1], "RPBE": [0.07, 1.06, 2.9, 4.8, 6.2], "bonds_at_the_saddle": "N–C 2.01 Å", "log10_prefactor": 14.1}, {"step": "Ru(CO)* → Ru* + CO*", "times": "3/4", "rev-vdW-DF2": [-0.19, 0.27, 10.0, 10.5, 10.9], "r²SCAN+rVV10": [-0.21, 0.27, 9.9, 10.5, 10.8], "optB88-vdW": [-0.22, 0.26, 10.1, 10.5, 10.9], "RPBE": [-0.22, 0.31, 9.6, 10.2, 10.6], "bonds_at_the_saddle": "Ru–C 2.84 Å", "log10_prefactor": 12.9}, {"step": "CO* → CO(g)", "times": "2", "rev-vdW-DF2": [2.03, 2.03, -5.3, -1.7, 0.8], "r²SCAN+rVV10": [2.22, 2.22, -7.3, -3.4, -0.6], "optB88-vdW": [1.99, 1.99, -4.8, -1.3, 1.1], "RPBE": [1.65, 1.65, -1.2, 1.7, 3.7], "log10_prefactor": 16.2}, {"step": "Ru* → Ru(s)", "times": "3/4", "reaction_energy_eV": {"rev-vdW-DF2": -1.34, "r²SCAN+rVV10": -1.37, "optB88-vdW": -1.26, "RPBE": -1.24}}, {"step": "CHC* → C2* + H*", "times": "1/2", "rev-vdW-DF2": [0.48, 1.31, 0.7, 2.9, 4.5], "r²SCAN+rVV10": [0.42, 1.31, 0.7, 2.9, 4.5], "optB88-vdW": [0.52, 1.35, 0.3, 2.6, 4.2], "RPBE": [0.55, 1.37, 0.0, 2.4, 4.0], "bonds_at_the_saddle": "C–H 1.60 Å", "log10_prefactor": 14.4}, {"step": "CN* + H* → HCN*", "rev-vdW-DF2": [0.1, 0.85, 4.3, 5.9, 7.0], "r²SCAN+rVV10": [0.2, 0.9, 3.7, 5.4, 6.6], "optB88-vdW": [0.11, 0.86, 4.2, 5.8, 6.9], "RPBE": [0.16, 0.84, 4.4, 6.0, 7.1], "bonds_at_the_saddle": "C–H 1.47 Å", "log10_prefactor": 13.4}, {"step": "HCN* → CH* + N*", "rev-vdW-DF2": [-1.1, 0.64, 6.6, 7.7, 8.5], "r²SCAN+rVV10": [-1.22, 0.68, 6.1, 7.3, 8.2], "optB88-vdW": [-1.12, 0.64, 6.6, 7.7, 8.5], "RPBE": [-1.07, 0.64, 6.6, 7.7, 8.5], "bonds_at_the_saddle": "C–N 1.88 Å", "log10_prefactor": 13.3}, {"step": "CH* → C* + H*", "times": "1/2", "rev-vdW-DF2": [0.05, 0.84, 5.2, 6.6, 7.6], "r²SCAN+rVV10": [-0.04, 0.82, 5.4, 6.8, 7.8], "optB88-vdW": [0.11, 0.9, 4.6, 6.1, 7.2], "RPBE": [0.12, 0.9, 4.7, 6.2, 7.2], "bonds_at_the_saddle": "C–H 1.62 Å", "log10_prefactor": 14.1}, {"step": "CH* + C* → CHC*", "times": "1/2", "rev-vdW-DF2": [0.3, 1.35, -1.4, 1.1, 2.9], "r²SCAN+rVV10": [0.41, 1.48, -2.8, 0.0, 1.9], "optB88-vdW": [0.32, 1.36, -1.5, 1.1, 2.8], "RPBE": [0.26, 1.31, -0.9, 1.5, 3.2], "bonds_at_the_saddle": "C–C 2.12 Å", "log10_prefactor": 13.0}, {"step": "CHC* + H* → CH2C*", "times": "1/2", "rev-vdW-DF2": [0.1, 0.9, 3.8, 5.4, 6.6], "r²SCAN+rVV10": [0.18, 0.94, 3.3, 5.1, 6.3], "optB88-vdW": [-0.03, 0.91, 3.7, 5.4, 6.6], "RPBE": [-0.05, 0.89, 3.9, 5.6, 6.8], "bonds_at_the_saddle": "C–H 1.48 Å", "log10_prefactor": 13.4}, {"step": "CH2C* + CN* → CH2CNC*", "times": "1/2", "rev-vdW-DF2": [0.73, 1.18, 0.0, 2.2, 3.8], "r²SCAN+rVV10": [0.88, 1.34, -1.6, 0.8, 2.6], "optB88-vdW": [0.78, 1.22, -0.3, 1.9, 3.5], "RPBE": [0.82, 1.25, -0.7, 1.6, 3.2], "bonds_at_the_saddle": "N–C 1.83 Å", "log10_prefactor": 12.6}, {"step": "CH2CNC* + H* → CH2CNHC*", "times": "2", "rev-vdW-DF2": [-0.04, 1.19, 0.6, 2.8, 4.3], "r²SCAN+rVV10": [-0.01, 1.29, -0.6, 1.8, 3.5], "optB88-vdW": [-0.05, 1.22, 0.2, 2.5, 4.0], "RPBE": [-0.02, 1.23, 0.2, 2.4, 4.0], "bonds_at_the_saddle": "N–H 1.48 Å", "log10_prefactor": 13.2}, {"step": "CH2CNHC* + H* → CH2CNHCH*", "times": "2", "rev-vdW-DF2": [0.26, 0.72, 5.4, 6.8, 7.7], "r²SCAN+rVV10": [0.33, 0.76, 5.0, 6.5, 7.5], "optB88-vdW": [0.18, 0.72, 5.4, 6.8, 7.7], "RPBE": [0.18, 0.71, 5.5, 6.8, 7.8], "bonds_at_the_saddle": "C–H 1.46 Å", "log10_prefactor": 13.1}, {"step": "CH2CNHCH* + H* → CH2CNHCH2*", "times": "2", "rev-vdW-DF2": [0.12, 0.62, 6.6, 7.8, 8.6], "r²SCAN+rVV10": [0.2, 0.63, 6.5, 7.7, 8.5], "optB88-vdW": [0.02, 0.63, 6.4, 7.6, 8.5], "RPBE": [0.04, 0.63, 6.4, 7.6, 8.5], "bonds_at_the_saddle": "C–H 1.54 Å", "log10_prefactor": 13.2}, {"step": "CH2CNHCH2* + H* → CH3NHCCH2*", "times": "2", "rev-vdW-DF2": [0.2, 0.89, 3.6, 5.3, 6.5], "r²SCAN+rVV10": [0.25, 0.93, 3.2, 5.0, 6.2], "optB88-vdW": [0.12, 0.91, 3.4, 5.1, 6.3], "RPBE": [0.01, 0.87, 3.8, 5.5, 6.6], "bonds_at_the_saddle": "C–H 1.48 Å", "log10_prefactor": 13.1}, {"step": "CH3NHCCH2* + H* → CH3NHCHCH2*", "times": "2", "rev-vdW-DF2": [0.31, 0.65, 6.1, 7.3, 8.2], "r²SCAN+rVV10": [0.36, 0.69, 5.6, 6.9, 7.9], "optB88-vdW": [0.28, 0.64, 6.1, 7.3, 8.2], "RPBE": [0.28, 0.63, 6.2, 7.4, 8.3], "bonds_at_the_saddle": "C–H 1.52 Å", "log10_prefactor": 13.0}, {"step": "CH3NHCHCH2* → CH3NHCHCH2(g)", "times": "2", "rev-vdW-DF2": [2.11, 2.11, -3.5, 0.3, 3.0], "r²SCAN+rVV10": [2.43, 2.43, -6.9, -2.5, 0.6], "optB88-vdW": [1.97, 1.97, -2.1, 1.5, 4.0], "RPBE": [0.72, 0.72, 11.3, 12.5, 13.1], "log10_prefactor": 18.8}, {"step": "2 N* → N2*", "times": "1/2", "rev-vdW-DF2": [1.69, 3.12, -19.0, -13.3, -9.2], "r²SCAN+rVV10": [1.9, 3.36, -21.5, -15.3, -11.0], "optB88-vdW": [1.57, 3.12, -19.1, -13.3, -9.2], "RPBE": [1.19, 3.02, -18.0, -12.4, -8.5], "bonds_at_the_saddle": "N–N 1.67 Å", "log10_prefactor": 14.2}, {"step": "N2* → N2(g)", "times": "1/2", "rev-vdW-DF2": [0.74, 0.74, 8.0, 9.2, 10.1], "r²SCAN+rVV10": [0.84, 0.84, 7.0, 8.4, 9.3], "optB88-vdW": [0.73, 0.73, 8.1, 9.3, 10.2], "RPBE": [0.31, 0.31, 12.6, 13.0, 13.1], "log10_prefactor": 15.8}]}, {"dose": "SiH(CH3)3", "sum": "1/4 Ru(Me-amd)2* + 1/2 SiH(CH3)3(g) + 1/2 C2* → 1/4 Ru(s) + 1/2 Si(CH3)3(N(C(CH3)(NCH3))(CH3))(g) + 1/2 CHC*", "steps": [{"step": "Ru(Me-amd)2* → Ru(Me-amd)* + Me-amd*", "times": "1/4", "rev-vdW-DF2": [0.14, 0.8, 7.9, 9.5, 10.7], "r²SCAN+rVV10": [0.03, 0.79, 8.1, 9.7, 10.8], "optB88-vdW": [0.04, 0.61, 10.0, 11.3, 12.2], "RPBE": [-0.49, 0.0, 13.0, 13.1, 13.1], "bonds_at_the_saddle": "Ru–N 2.55 Å", "log10_prefactor": 16.6}, {"step": "Ru(Me-amd)* → Ru* + Me-amd*", "times": "1/4", "rev-vdW-DF2": [-0.22, 0.24, 10.2, 10.6, 11.0], "r²SCAN+rVV10": [-0.22, 0.27, 9.9, 10.4, 10.7], "optB88-vdW": [-0.2, 0.22, 10.4, 10.8, 11.1], "RPBE": [-0.21, 0.22, 10.4, 10.8, 11.1], "bonds_at_the_saddle": "Ru–N 2.30 Å", "log10_prefactor": 12.8}, {"step": "SiH(CH3)3(g) → SiH(CH3)3*", "times": "1/2", "rev-vdW-DF2": [-0.42, 0.0, 5.0, 4.9, 4.9], "r²SCAN+rVV10": [-0.57, 0.0, 5.0, 4.9, 4.9], "optB88-vdW": [-0.51, 0.0, 5.0, 4.9, 4.9], "RPBE": [0.35, 0.35, -1.5, -0.7, 0.0]}, {"step": "SiH(CH3)3* → Si(CH3)3* + H*, with no saddle by assumption", "times": "1/2", "note": "Many starts of SiH(CH3)3* fell apart as they relaxed on the learned potential PET-MAD, so the simulation lets it split and rejoin with no saddle, beside any path that has one. DFT didn't test that.", "reaction_energy_eV": {"rev-vdW-DF2": -1.41, "r²SCAN+rVV10": -1.64, "optB88-vdW": -1.14, "RPBE": -0.78}}, {"step": "Me-amd* + Si(CH3)3* → Si(CH3)3(N(C(CH3)(NCH3))(CH3))*", "times": "1/2", "rev-vdW-DF2": [0.87, 1.61, -6.3, -3.4, -1.3], "r²SCAN+rVV10": [1.03, 1.74, -7.6, -4.5, -2.2], "optB88-vdW": [0.72, 1.6, -6.1, -3.2, -1.2], "RPBE": [1.1, 2.13, -11.8, -7.9, -5.1], "bonds_at_the_saddle": "N–Si 2.02 Å", "log10_prefactor": 10.8}, {"step": "Si(CH3)3(N(C(CH3)(NCH3))(CH3))* → Si(CH3)3(N(C(CH3)(NCH3))(CH3))(g)", "times": "1/2", "rev-vdW-DF2": [2.07, 2.07, -0.3, 3.6, 6.2], "r²SCAN+rVV10": [2.45, 2.45, -4.3, 0.2, 3.4], "optB88-vdW": [2.05, 2.05, -0.1, 3.7, 6.4], "RPBE": [-0.62, 0.0, 13.0, 13.1, 13.1], "log10_prefactor": 21.7}, {"step": "C2* + H* → CHC*", "times": "1/2", "rev-vdW-DF2": [-0.48, 0.82, 4.7, 6.3, 7.4], "r²SCAN+rVV10": [-0.42, 0.89, 4.1, 5.7, 6.9], "optB88-vdW": [-0.52, 0.83, 4.7, 6.3, 7.3], "RPBE": [-0.55, 0.82, 4.8, 6.3, 7.4], "bonds_at_the_saddle": "C–H 1.60 Å", "log10_prefactor": 13.5}, {"step": "Ru* → Ru(s)", "times": "1/4", "values": "as above"}]}]}, "competing_reactions": {"fastest_steps_of_each_reactant_and_ligand": {"Ru(Me-amd)2(CO)2*": [{"step": "Ru(Me-amd)2(CO)2* → Ru(Me-amd)(CO)2* + Me-amd*", "values": "as above"}, {"step": "Ru(Me-amd)2(CO)2* → Ru(Me-amd)2(CO)* + CO*", "values": "as above"}, {"step": "Ru(Me-amd)2(CO)2* → Ru(CH3NC(CH3)NCH2)(Me-amd)(CO)2* + H*", "rev-vdW-DF2": [-0.48, 0.41, 9.9, 10.5, 10.9], "r²SCAN+rVV10": [-0.49, 0.45, 9.4, 10.1, 10.6], "optB88-vdW": [-0.4, 0.49, 9.0, 9.7, 10.3], "RPBE": [-0.42, 0.46, 9.3, 10.0, 10.5], "bonds_at_the_saddle": "C–H 1.45 Å", "log10_prefactor": 14.1}, {"step": "Ru(Me-amd)2(CO)2* → Ru(Me-amd)2(CO)2(g)", "rev-vdW-DF2": [4.72, 4.72, -25.3, -16.6, -10.4], "r²SCAN+rVV10": [5.53, 5.53, -33.9, -23.7, -16.5], "optB88-vdW": [4.61, 4.61, -24.2, -15.6, -9.6], "RPBE": [0.78, 0.78, 13.0, 13.1, 13.1], "log10_prefactor": 24.9}], "SiH(CH3)3*": [{"step": "SiH(CH3)3* → Si(CH3)3* + H*, with no saddle by assumption", "values": "as above"}, {"step": "SiH(CH3)3* → SiH(CH3)3(g)", "rev-vdW-DF2": [0.42, 0.42, 11.2, 11.8, 12.3], "r²SCAN+rVV10": [0.57, 0.57, 9.6, 10.5, 11.1], "optB88-vdW": [0.51, 0.51, 10.3, 11.1, 11.6], "RPBE": [-0.35, 0.0, 13.0, 13.1, 13.1], "log10_prefactor": 15.6}, {"step": "SiH(CH3)3* → Si(CH3)3* + H*", "rev-vdW-DF2": [-1.41, 0.14, 11.4, 11.7, 11.9], "r²SCAN+rVV10": [-1.64, 0.17, 11.1, 11.4, 11.7], "optB88-vdW": [-1.14, 0.13, 11.6, 11.8, 12.0], "RPBE": [-0.78, 0.0, 12.9, 12.9, 12.9], "bonds_at_the_saddle": "Si–H 1.50 Å", "log10_prefactor": 12.9}], "Me-amd*": [{"step": "Me-amd* → CH3NC(CH3)NCH2* + H*", "values": "as above"}], "CO*": [{"step": "CO* → CO(g)", "values": "as above"}, {"step": "CO* → C* + O*", "rev-vdW-DF2": [-0.25, 2.03, -8.7, -5.1, -2.5], "r²SCAN+rVV10": [-0.44, 2.07, -9.1, -5.4, -2.8], "optB88-vdW": [-0.18, 2.13, -9.8, -5.9, -3.2], "RPBE": [0.21, 2.42, -12.9, -8.5, -5.4], "bonds_at_the_saddle": "C–O 1.77 Å", "log10_prefactor": 12.8}]}, "the_precursor_alone": {"about": "One dose and purge of the precursor on the clean face at 400 °C, in rev-vdW-DF2's simulation.", "gases_given_off_less_taken_up_per_nm2": {"H2(g)": 21, "HCN(g)": 12, "CO(g)": 6.1, "Ru(Me-amd)2(CO)2(g)": -3.0, "C2H2(g)": 0.016}, "left_on_each_nm2": {"C2*": 5.8, "C*": 0.15, "CHC*": 0.15, "CH*": 0.098}, "one_of_its_routes": "Ru(Me-amd)2(CO)2(g) → Ru(s) + 4 HCN(g) + 2 CO(g) + 7 H2(g) + 2 C2*", "steps": [{"step": "Ru(Me-amd)2(CO)2(g) → Ru(Me-amd)2(CO)2*", "values": "as above"}, {"step": "Ru(Me-amd)2(CO)2* → Ru(Me-amd)(CO)2* + Me-amd*", "values": "as above"}, {"step": "Ru(Me-amd)(CO)2* → Ru(Me-amd)(CO)* + CO*", "values": "as above"}, {"step": "Ru(Me-amd)(CO)* → Ru(CO)* + Me-amd*", "values": "as above"}, {"step": "Me-amd* → CH3NC(CH3)NCH2* + H*", "times": "2", "values": "as above"}, {"step": "CH3NC(CH3)NCH2* → CH3NC(CH3)NCH* + H*", "times": "2", "values": "as above"}, {"step": "CH3NC(CH3)NCH* → CH3NC(CH3)NC* + H*", "times": "2", "values": "as above"}, {"step": "CH3NC(CH3)NC* → CH2NC(CH3)NC* + H*", "times": "2", "values": "as above"}, {"step": "CH2NC(CH3)NC* → CHNC(CH3)NC* + H*", "times": "2", "values": "as above"}, {"step": "CHNC(CH3)NC* → CNC(CH3)NC* + H*", "times": "2", "values": "as above"}, {"step": "CNC(CH3)NC* → CNC(CH2)NC* + H*", "times": "2", "values": "as above"}, {"step": "CNC(CH2)NC* → CH2CNC* + CN*", "times": "2", "values": "as above"}, {"step": "CH2CNC* → CH2C* + CN*", "times": "2", "rev-vdW-DF2": [-0.73, 0.45, 9.0, 9.8, 10.4], "r²SCAN+rVV10": [-0.88, 0.46, 8.9, 9.7, 10.3], "optB88-vdW": [-0.78, 0.44, 9.1, 9.9, 10.4], "RPBE": [-0.82, 0.43, 9.2, 10.0, 10.5], "bonds_at_the_saddle": "N–C 1.83 Å", "log10_prefactor": 13.8}, {"step": "Ru(CO)* → Ru* + CO*", "values": "as above"}, {"step": "CH2C* → CHC* + H*", "times": "2", "rev-vdW-DF2": [-0.1, 0.81, 6.2, 7.5, 8.4], "r²SCAN+rVV10": [-0.18, 0.77, 6.6, 7.8, 8.7], "optB88-vdW": [0.03, 0.94, 4.8, 6.3, 7.4], "RPBE": [0.05, 0.93, 4.9, 6.4, 7.4], "bonds_at_the_saddle": "C–H 1.48 Å", "log10_prefactor": 14.6}, {"step": "CHC* → C2* + H*", "times": "2", "values": "as above"}, {"step": "CN* + H* → HCN*", "times": "4", "values": "as above"}, {"step": "HCN* → HCN(g)", "times": "4", "rev-vdW-DF2": [2.05, 2.05, -4.6, -0.9, 1.7], "r²SCAN+rVV10": [2.3, 2.3, -7.3, -3.1, -0.2], "optB88-vdW": [1.86, 1.86, -2.7, 0.7, 3.1], "RPBE": [1.21, 1.21, 4.3, 6.4, 8.0], "log10_prefactor": 17.1}, {"step": "CO* → CO(g)", "times": "2", "values": "as above"}, {"step": "2 H* → H2*, with no saddle by assumption", "times": "7", "note": "Many starts of H2* fell apart as they relaxed on the learned potential PET-MAD, so the simulation lets it split and rejoin with no saddle, beside any path that has one. DFT didn't test that.", "reaction_energy_eV": {"rev-vdW-DF2": 0.71, "r²SCAN+rVV10": 0.77, "optB88-vdW": 0.67, "RPBE": 0.66}}, {"step": "H2* → H2(g)", "times": "7", "rev-vdW-DF2": [0.52, 0.52, 9.1, 9.9, 10.5], "r²SCAN+rVV10": [0.69, 0.69, 7.3, 8.5, 9.3], "optB88-vdW": [0.44, 0.44, 9.9, 10.6, 11.1], "RPBE": [0.28, 0.28, 11.6, 12.0, 12.3], "log10_prefactor": 14.5}, {"step": "Ru* → Ru(s)", "values": "as above"}]}, "by_thermodynamics": {"about": "Each reactant's most favourable overall reaction by itself or with the film, whatever its rate, among the calculated solids and this network's gases, by rev-vdW-DF2's free energy at 300 °C.", "Ru(Me-amd)2(CO)2": {"reaction": "Ru(Me-amd)2(CO)2(g) → Ru(s) + 9/2 C(s) + CO2(g) + 2 N2(g) + 9/2 CH4(g)", "electronic energy, and free energy at 200, 300 and 400 °C with each gas at 1 bar, in eV": {"rev-vdW-DF2": [-3.36, -7.7, -8.5, -9.28], "r²SCAN+rVV10": [-3.4, -7.74, -8.54, -9.33], "optB88-vdW": [-3.38, -7.72, -8.52, -9.3], "RPBE": [-4.24, -8.58, -9.38, -10.17]}, "agreement": "The functionals agree on the sign at 300 °C, where they differ by up to 0.88 eV, or 10% of its mean size."}, "SiH(CH3)3": {"reaction": "Ru(s) + SiH(CH3)3(g) → RuSi(s) + 1/2 C(s) + 5/2 CH4(g)", "electronic energy, and free energy at 200, 300 and 400 °C with each gas at 1 bar, in eV": {"rev-vdW-DF2": [-1.58, -2.31, -2.47, -2.61], "r²SCAN+rVV10": [-1.66, -2.39, -2.54, -2.69], "optB88-vdW": [-1.34, -2.07, -2.23, -2.37], "RPBE": [-1.55, -2.28, -2.44, -2.58]}, "agreement": "The functionals agree on the sign at 300 °C, where they differ by up to 0.31 eV, or 13% of its mean size."}}, "decomposition_in_the_gas": {"method": "Single points in Gaussian bases in our DFT code, on PBE0-D3(BJ) structures, for the single steps that a search with the learned potential OrbMol-v2 found likeliest. Saddles have transition-state theory's rates, and bonds that break without one a ceiling, from rejoining at every collision. The rates are for 10 Pa of the vapour in 100 Pa of N2, and are forward ones alone, so less is lost where the products rejoin. Surfaces, chains and routes of several steps aren't counted, and can be far faster. Against 5 measured rates of silanes' and aluminium alkyls' eliminations at high pressure, the rates were off by a mean factor of 18.1 in ωB97M-V, 19.8 in PBE0-D3(BJ) and 86.0 in r²SCAN-D4. As free-energy barriers, in ωB97M-V, 8 differences between them of over 0.2 eV (0.68 on average) were 29% off, and 100% had the right sign. So ωB97M-V missed our pass mark (tenfold, with differences under 50% off and 85% right in sign). No transition metal's rate was checked, nor the slowing at low pressure. These rates aren't in the simulation.", "Ru(Me-amd)2(CO)2": {"fastest_at_400_°C": "Ru(Me-amd)2(CO)2 → Ru(Me-amd)2(CO) + CO", "log10 of a ceiling on the calculated channels' forward rate per second at 200, 300 and 400 °C": {"ωB97M-V": [0.5, 3.6, 5.7], "PBE0-D3(BJ)": [-1.7, 1.6, 4.0], "r²SCAN-D4": [-1.7, 2.1, 3.8], "ωB97M(2)": [-1.5, 2.0, 4.4], "CCSD(T)": [-0.5, 2.7, 5.0]}}, "SiH(CH3)3": {"fastest_at_400_°C": "SiH(CH3)3 → Si(CH3)2 + CH4", "log10 of the calculated channels' forward rate per second at 200, 300 and 400 °C": {"ωB97M-V": [-21.5, -15.3, -10.8], "PBE0-D3(BJ)": [-20.0, -14.0, -9.5], "r²SCAN-D4": [-19.3, -13.0, -8.4], "ωB97M(2)": [-22.0, -15.7, -11.0], "CCSD(T)": [-21.1, -14.9, -10.3]}}}}, "simulated_growth": {"about": "Simulated every 25 °C. Growth is the metal's atoms a nm² in the last cycle, and counts from 0.15. It's unlimited, as in chemical vapour deposition, if it's over 30 or if a dose of the precursor by itself still deposits over a quarter as much after 200 to 1,900 s of it, on the shared steps, which lack any traps or routes that this cycle's add. That deposit may then still be changing, by tenfold or more. What one reactant deposits otherwise is named at about that share, and etching is a net loss of the metal. Such rates assume an endless supply of gas. Self-limited growth needn't be saturated, since the cycle may clear the residues that stop a reactant by itself. A window is where growth is self-limited, the metal's share of the deposit is within 9 at.% of the film's, the precursor doesn't go on depositing with its residues, and no foreign solid is named. One is named only if it's favoured at the end of every dose (in unlimited growth, of the precursor's), among the elements and the incomplete set of compounds, nearly all binary, that were calculated. The face also has to hold over one atom a nm² of each of its foreign elements, even if only in whole ligands, so a solid may be favoured within a window too. Of several, the one that gains most for each of its atoms is named, though another may be more stable. All four functionals put every checked deposition from a halide, a carbonyl or RuO4 too far uphill, by about half of its enthalpy's mean size, so a lack of growth, or etching, may be false even where they agree.", "doubt": "As the precursor lands, a ligand already lets go of much of its hold on the metal, so its binding includes that, and its first barriers aren't those of the whole molecule. Whether a search finds such a form is partly chance, and can make similar precursors' binding differ by over 2 eV. The precursor's carbon has no sink in the model's main runs, so any that stays shuts the face, and limits the growth by assumption. A lack of deposition by the precursor alone, or a window's upper end, is therefore no sign that it's stable. In the other limit, if its carbon can also become graphite with no barrier, which may be too easy, the precursor alone first goes on depositing at 175 °C in rev-vdW-DF2. Only bare C atoms and chains become graphite, so any other fragments can jam the face, and delay that by over 100 K.", "rev-vdW-DF2": {"outcomes": {"50 to 650 °C": "no growth of Ru, with solid C favoured"}, "°C": [100, 150, 200, 250, 300, 350, 400], "Ru in a cycle": [0, 0, 0, 0, 0, 0, 0], "Ru from the precursor alone, with no sink for its carbon": [0, 0.017, 0, 0, 0, 0, 0], "Ru from the precursor alone, if its residues can form solids, and its carbon graphite, with no barrier": [0, 0.079, 0.54, 6.2, 36, 13, 52], "still_changing_in_the_last_cycle": "150 °C", "C left in broken ligands by its first dose": [12, 14, 12, 13, 13, 12, 12], "at_400_°C_where_the_cycles_give_no_growth": {"left_on_each_nm2": {"Si*": 14, "C2*": 6.4, "C*": 0.053}, "most_limiting_step": "Ru(Me-amd)2(CO)2* → Ru(CH3NC(CH3)NCH2)(Me-amd)(CO)2* + H*, in the dose and purge of Ru(Me-amd)2(CO)2. Its barrier on the bare face is 0.41 eV. Made ten times faster both ways, it raises the growth a few cycles later from 1.6e-07 to 1.6e-06, the most of 29 tried that pile up no residue. Over the last 20 of 200 more cycles the mean growth is 1.6e-06 with that haste, and 1.6e-07 without."}}, "r²SCAN+rVV10": {"outcomes": {"50 to 650 °C": "no growth of Ru, with solid C favoured"}, "°C": [100, 150, 200, 250, 300, 350, 400], "Ru in a cycle": [0, 0, 0, 0, 0, 0, 0], "Ru from the precursor alone, with no sink for its carbon": [0, 0, 0.011, 0, 0, 0, 0], "Ru from the precursor alone, if its residues can form solids, and its carbon graphite, with no barrier": [0, 0, 0.25, 0.6, 3.6, 13, 56], "C left in broken ligands by its first dose": [12, 12, 15, 12, 13, 13, 12], "at_400_°C_where_the_cycles_give_no_growth": {"left_on_each_nm2": {"Si*": 14, "C2*": 6.4}, "most_limiting_step": "None was found within a few cycles, but making C2H2* → C2H2(g) ten times faster both ways helps later. Over the last 20 of 200 more cycles the mean growth is 5.6e-05 with that haste, and 1.7e-05 without. No other step was followed so long."}}, "optB88-vdW": {"outcomes": {"50 to 650 °C": "no growth of Ru, with solid C favoured"}, "°C": [100, 150, 200, 250, 300, 350, 400], "Ru in a cycle": [0, 0.008, 0, 0, 0, 0, 0], "Ru from the precursor alone, with no sink for its carbon": [0, 0.0065, 0, 0, 0, 0, 0], "Ru from the precursor alone, if its residues can form solids, and its carbon graphite, with no barrier": [0, 0.017, 0.71, 3.5, 60, 620, 3600], "still_changing_in_the_last_cycle": "150 °C", "C left in broken ligands by its first dose": [12, 15, 9.5, 13, 12, 12, 12], "at_400_°C_where_the_cycles_give_no_growth": {"left_on_each_nm2": {"Si*": 13, "C2*": 6.2, "C*": 0.095}, "most_limiting_step": "Ru(Me-amd)2(CO)2* → Ru(CH3NC(CH3)NCH2)(Me-amd)(CO)2* + H*, in the dose and purge of Ru(Me-amd)2(CO)2. Its barrier on the bare face is 0.49 eV. Made ten times faster both ways, it raises the growth a few cycles later from 8.7e-05 to 0.00085, the most of 27 tried that pile up no residue. Over the last 20 of 200 more cycles the mean growth is 0.0009 with that haste, and 8.6e-05 without."}}, "RPBE": {"outcomes": {"50 to 650 °C": "no growth of Ru, with solid C favoured"}, "°C": [100, 150, 200, 250, 300, 350, 400], "Ru in a cycle": [0, 0, 0, 0, 0, 0, 0], "Ru from the precursor alone, with no sink for its carbon": [0, 0, 0, 0, 0, 0, 0], "Ru from the precursor alone, if its residues can form solids, and its carbon graphite, with no barrier": [0, 0, 0, 0, 0, 0, 0], "C left in broken ligands by its first dose": [3.2, 3.2, 2.6, 2.3, 1.2, 0.72, 0.45], "at_400_°C_where_the_cycles_give_no_growth": {"left_on_each_nm2": {"Si*": 12, "C2*": 2.8, "C*": 1.5}}}, "rev-vdW-DF2, if every adsorbate crowds every other": {"50 to 650 °C": "no growth of Ru, with solid C favoured"}}, "one_simulated_cycle": {"about": "Cycle 100 of rev-vdW-DF2's simulation at 400 °C, on each nm². Only the largest amounts are given.", "doses": [{"dose": "Ru(Me-amd)2(CO)2", "gases_given_off_less_taken_up": {}, "left_after_its_purge": {"Si*": 14, "C2*": 6.4, "C*": 0.053}}, {"dose": "SiH(CH3)3", "gases_given_off_less_taken_up": {}, "left_after_its_purge": {"Si*": 14, "C2*": 6.4, "C*": 0.053}}]}, "simulated_window_up_to_400_°C": {"rev-vdW-DF2": "none", "r²SCAN+rVV10": "none", "optB88-vdW": "none", "RPBE": "none", "agreement": "No functional has one.", "rev-vdW-DF2, if every adsorbate crowds every other": "none"}}